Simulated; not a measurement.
{"series": "Single impacts of Cl at 25 eV on bare faces of the class: oxide, along the normal, aimed at a point 0.1 Å from the highest atom of the first element in the host's formula", "what_changes": "the material or face, and with it the cell", "about": "These values are gathered from the members' own records, and the series may have further members that aren't given here. A pair of members is compared in the methods that have both. The methods disagree on it if two put it in opposite orders, each by more than any stated margin, and it's otherwise too close to tell if one is within that margin. Signs are counted likewise. A percentage is null where the mean size is within the margin. Agreement between methods doesn't show that they're right.", "quantities": [{"quantity": "the share of its energy that the projectile takes away, in %", "methods_and_checks": ["Each value is from one trajectory of a neutral atom into a slab at rest, by Born–Oppenheimer dynamics in VASP in the functional that is named. It hasn't been checked against measurements. The periodic cells are small, which can change what leaves and the damage. Such cells were tested against much larger ones with Ar, on a learned potential. Where either cell lost an atom off its top, both lost as many in about 70%. The counts of broken bonds differed by 28% of their mean. Bonds are judged by distance."], "members": [{"member": "bare amorphous InGaZnO₄", "note": "In r²SCAN: The Cl is reflected, and keeps 5.96 eV (23.9% of its energy). Nothing else leaves within 240 fs. The computing time ran out before the impact was over, so the slab wasn't relaxed. The run in r²SCAN was stopped early, at 240 fs. Its own record lists a doubt.", "r²SCAN": 23.9}, {"member": "bare monoclinic HfO₂(-111)", "note": "In r²SCAN: The Cl is reflected, and keeps 10.21 eV (40.8% of its energy). Nothing else leaves within 539 fs. No bond is left broken or new. Its own record lists a doubt.", "r²SCAN": 40.8}]}, {"quantity": "the projectile's greatest depth beneath the host's highest atom, in Å", "methods_and_checks": ["Each value is from one trajectory of a neutral atom into a slab at rest, by Born–Oppenheimer dynamics in VASP in the functional that is named. It hasn't been checked against measurements."], "members": [{"member": "bare amorphous InGaZnO₄", "note": "The run in r²SCAN was stopped early, at 240 fs. Its own record lists a doubt.", "r²SCAN": -0.25}, {"member": "bare monoclinic HfO₂(-111)", "note": "Its own record lists a doubt.", "r²SCAN": -0.56}]}, {"quantity": "the greatest kinetic energy of any of the slab's atoms, in eV", "methods_and_checks": ["Each value is from one trajectory of a neutral atom into a slab at rest, by Born–Oppenheimer dynamics in VASP in the functional that is named. It hasn't been checked against measurements."], "members": [{"member": "bare amorphous InGaZnO₄", "note": "The run in r²SCAN was stopped early, at 240 fs. Its own record lists a doubt.", "r²SCAN": 14.25}, {"member": "bare monoclinic HfO₂(-111)", "note": "Its own record lists a doubt.", "r²SCAN": 11.72}]}, {"quantity": "the potential energy at the step with the greatest force on the projectile, in eV", "methods_and_checks": ["Single points in VASP on structures from one r²SCAN trajectory for each member, counted from the slab at rest and the projectile far away. All the methods share those structures, and what an impact leaves is partly chance, so their agreement doesn't make a jump between members a trend. No such energy has been checked against a measurement."], "members": [{"member": "bare amorphous InGaZnO₄", "note": "The run in r²SCAN was stopped early, at 240 fs. Its own record lists a doubt.", "r²SCAN": 18.47, "r²SCAN+rVV10": 18.34, "PBEsol": 17.56, "RPBE": 19.07}, {"member": "bare monoclinic HfO₂(-111)", "note": "Its own record lists a doubt.", "r²SCAN": 20.63, "r²SCAN+rVV10": 20.46, "PBEsol": 19.74, "RPBE": 21.34}], "agreement": {"margin": 0.2, "all methods": {"on_each_member's_sign": {"agree": 2, "disagree": 0}, "on_each_pair's_order": {"agree": 1, "disagree": 0}}, "r²SCAN+rVV10 against r²SCAN": {"on_each_member's_sign": {"agree": 2, "disagree": 0}, "on_each_pair's_order": {"agree": 1, "disagree": 0}, "mean_difference": -0.15, "mean_absolute_difference_as_percent_of_the_mean_size": 0.8, "mean_absolute_difference_in_changes_between_members_as_percent_of_their_mean_size": 1.9}, "PBEsol against r²SCAN": {"on_each_member's_sign": {"agree": 2, "disagree": 0}, "on_each_pair's_order": {"agree": 1, "disagree": 0}, "mean_difference": -0.9, "mean_absolute_difference_as_percent_of_the_mean_size": 4.6, "mean_absolute_difference_in_changes_between_members_as_percent_of_their_mean_size": 0.9}, "RPBE against r²SCAN": {"on_each_member's_sign": {"agree": 2, "disagree": 0}, "on_each_pair's_order": {"agree": 1, "disagree": 0}, "mean_difference": 0.655, "mean_absolute_difference_as_percent_of_the_mean_size": 3.4, "mean_absolute_difference_in_changes_between_members_as_percent_of_their_mean_size": 5.1}}}]}